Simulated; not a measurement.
{"formula": "ZnCrO4", "space_group": "C2/m", "property": "elastic stiffness", "method": {"name": "r²SCAN, from the stresses under small strains with the atoms relaxed, at 0 K", "program": "dft", "known_error": "In our tests of r²SCAN on semiconductors and insulators without moments, the bulk modulus was typically 6% from the measured one (167 crystals), and the shear modulus 4%, mostly too high (57)."}, "notes": ["The remaining notes are on the crystal's structure and ground state.", "The gap in r²SCAN is typically 20 to 30% too narrow, by our tests."], "caution": "Some of these results are doubtful; see the notes after them.", "structure": {"cell": {"a": 9.915, "b": 9.106, "c": 6.72, "beta": 104.2}, "sites": [["Zn", "4g", 0, 0.1817, 0], ["Zn", "4i", 0.2049, 0, 0.3635], ["Cr", "4h", 0, 0.2553, 0.5], ["Cr", "4i", 0.2757, 0, 0.9103], ["O", "4i", 0.1431, 0, 0.0374], ["O", "4i", 0.2128, 0, 0.6644], ["O", "8j", 0.044, 0.1553, 0.3153], ["O", "8j", 0.1336, 0.3533, 0.6056], ["O", "8j", 0.1358, 0.3518, 0.0223]], "relaxed_in": "r²SCAN", "starting_structure": "a calculated one from the Alexandria database"}, "values": {"bulk_modulus_GPa": null, "shear_modulus_GPa": null, "young_modulus_GPa": null, "poisson_ratio": null, "elastically_stable": null, "elastic_constants_GPa": null, "density_g_per_cm3": 4.1}, "ground_state": {"method": "r²SCAN", "program": "dft", "energy_above_hull_meV_per_atom": 20, "magnetic_order": "none"}, "notes_on_the_results": {"notes": ["A strain of about 1% moves atoms by up to 0.19 Å, too far for the stresses to be taken as linear in it, so there are no reliable elastic constants. The crystal is very soft along that motion, or unstable. Atoms of the site O4, counting that element's sites in the structure's order, move furthest, one of them roughly along [110], under the strain ε₂ = −1%, ε₄ = +1.5% (x along a and y in the plane of a and b).", "A linear fit to the stresses all the same gives, in GPa, C₁₁ = 166, C₁₂ = 79.3, C₁₃ = 84.4, C₂₂ = 144, C₂₃ = 77.0, C₃₃ = 184, C₄₄ = 15.7, C₅₅ = 34.7, C₆₆ = 46.6, C₁₅ = −8.1, C₂₅ = −3.6, C₃₅ = −11.2, C₄₆ = −3.9 (atoms relaxed under strains of about 1%, x along a and y in the plane of a and b). Hill's mean of those gives a bulk modulus of 107 GPa and a shear modulus of 33.3 GPa. These numbers may be far off, and don't count as results.", "The remaining notes are on the crystal's structure and ground state.", "The crystal lies 20 meV per atom above another structure of this formula, one from the Materials Project in space group Cmcm."]}, "run_times": {"this_property": ["r²SCAN relaxation in a fixed cell for the elastic constants, 8 runs (24 atoms, 75 k-points): from 17 s (5 steps) to 44 s (9 steps) on 16 vCPUs (Intel Xeon), summing to 4.0 min."]}}